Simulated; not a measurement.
{"fragment": "Al", "formula": "Al", "covered_by": "Al(CH3)*, 5 in the cell, or 5.3 a nm²", "face": "NiAl(110)", "about": "Part of a network of reactions for the thermal atomic layer deposition of NiAl on itself. The slab was cut from the crystal at rev-vdW-DF2's lattice (a = 2.881 Å), and is 6.2 Å thick, with its lowest 50% of atoms held and Al and Ni outermost. In rev-vdW-DF2 it had the lowest surface energy of 8 endings of 5 low-index faces that aren't polar, each in its smallest cell, at chemical potentials midway between those of the film's equilibria with its two neighbouring solids. In rev-vdW-DF2's tests of this slab with Cl, CO and an adatom, a finer k-mesh than the energies' moved an energy of adsorption by up to 0.02 eV (1.2%), a wider cell (where the site was the same) by 0.01 eV (1.1%), and more held layers by 0.04 eV (2.9%), where the percentages are of those energies' mean size.", "method": "Plane-wave PAW DFT in our DFT code. rev-vdW-DF2 made the structures and vibrations, from starts that learned potentials proposed, and r²SCAN+rVV10, optB88-vdW and RPBE are single points on those structures. optB88-vdW is close kin to rev-vdW-DF2, so their agreement shows little. RPBE has no dispersion, so it binds large fragments too weakly, to the slab and to each other. A star marks what is adsorbed. Energies are electronic, with no zero-point energy unless they say so. PET-MAD ran with D3 dispersion. The slab is Al32Ni32, with its lowest 32 atoms held, in a cell of 0.94 nm² by 25 Å, with a dipole correction. Its k-mesh is 2×2 shifted for structures and 3×3 for energies, which are extrapolated from a Gaussian smearing of 0.2 eV. Each energy had a search for lower electronic states. rev-vdW-DF2's also tested for a magnet, and the other methods have spin only where it found one. In a bond or a structure the slab's atoms are marked (s) and the layer's (l), and z is from the slab's highest atom under the layer alone. Atoms count as bonded within 1.22 times the sum of their covalent radii plus 0.1 Å, and hollows of different stacking aren't told apart. Wavenumbers are with the slab held still, so by the reduced mass the stretch of a bond to one of its atoms is too low, by up to about half where that atom is much the lighter. The layer is held still too, so the stretch of a heavy atom's bond to one of its light atoms can be several times too low. The layer's copies are spectators, and whatever the equation names is added to them. Every structure has that same count, which stay whole on the slab but are arranged anew, and its energy is taken against the layer alone, as its own search arranged it, which needn't be the lowest way. What is added can squeeze the spectators into the rest of a small cell, which can cost more than on a wide face at this coverage. Only a metal atom that is added, bare or in a complex, may bond to spectators, and not if one of its ligands is their like. Any other bond to one counts as another species, and so as another step. Whether such a layer would form, or last at a process's temperature, isn't tested here.", "the_layer_alone_in_rev-vdW-DF2": {"copies_by_their_bonds": {"Al to 2 Al and 2 Ni": 5}, "contacts_of_bonding_length_between_copies": {"Al–Al": 2}}, "known_errors": ["Against 9 binding energies of H, O and small molecules on Ru, Rh and Ir, derived from measurements, the mean absolute error was 0.33 eV (29% of the mean size) in rev-vdW-DF2, 0.49 (43%) in r²SCAN+rVV10, 0.33 (29%) in optB88-vdW and 0.29 (25%) in RPBE. In rev-vdW-DF2, all of them were too strong. RPBE's error is mostly that of NH₃ and two alkanes, which it binds too weakly or not at all. In rev-vdW-DF2, 7 differences between them of over 0.2 eV (0.61 on average) were 25% off, and 100% had the right sign. So rev-vdW-DF2 missed our pass mark (0.2 eV and 25%, with differences under 50% off and 85% right in sign). Trends between faces are barely tested. No measured case had a halogen, a precursor or a large ligand, or was on Mo or a compound.", "That check is of clean faces. Among spectators only two values were checked, water's binding among O on Ru and CO's barrier to burning among O on Rh (with 0.44 of a layer, against the measured 0.5), and the mean absolute error was 0.18 eV (20% of the mean size) in rev-vdW-DF2, 0.33 (37%) in r²SCAN+rVV10, 0.18 (21%) in optB88-vdW and 0.27 (30%) in RPBE. These are too few for a pass.", "A lower arrangement may exist. A fragment that is no step's reactant has seldom had such a start.", "Of 161 random states and tops on covered faces, a search twice as long from another seed found one lower by over 0.1 eV for 29 (18%), by 1.12 eV at most, and only a higher one for 25. It found one for 1 of the 2 that had none.", "In 14 random cases with no spin in the narrower cells, VASP's r²SCAN+rVV10 gave the saddles' heights over their two ends within 0.008 eV of this program's on average (1.0% of their mean size), and 0.04 eV at worst."], "search": "The learned potential PET-MAD relaxed 72 starts, and then 32 changes to the lowest. Another learned potential relaxed the lowest again. DFT relaxed 5 of the proposed structures.", "reaction": "Al(solid) → Al*", "its_energy_eV": {"covered": {"rev-vdW-DF2": 0.07, "r²SCAN+rVV10": 0.16, "optB88-vdW": 0.04, "RPBE": 0.26, "range": "0.22 eV, 166% of their mean size (0.12 eV without RPBE)", "signs": "agree"}, "clean": {"rev-vdW-DF2": 0.18, "r²SCAN+rVV10": 0.28, "optB88-vdW": 0.12, "RPBE": 0.33}}, "rise_from_the_clean_face_eV": {"rev-vdW-DF2": -0.11, "r²SCAN+rVV10": -0.12, "optB88-vdW": -0.08, "RPBE": -0.07, "range": "0.05 eV, of values near zero (0.04 eV without RPBE)", "signs": "agree"}, "in_rev-vdW-DF2": {"bonded": "Al to 2 Al and 2 Ni; Al to a spectator's Al (×2)", "bonded_on_the_clean_face": "Al to 2 Al and 2 Ni", "bonds_to_the_slab_Å": {"Al1–Ni(s)": [2.41, 2.41], "Al1–Al(s)": [2.85, 2.85]}, "bader_charge_e": 0.58, "work_function_eV": {"the_layer_alone": 4.17, "with_it": 4.25}, "wavenumbers_cm-1": "120 215 234", "to_the_nearest_spectators_Å": ["Al1–Al(l) 2.96", "Al1–Al(l) 2.96", "Al1–Al(l) 4.03"], "structure_Å": "Al1 0.00 0.00 1.80; Al(s) -1.66 1.18 -0.19; Al(s) 1.65 -1.17 -0.20; Ni(s) 0.83 1.24 -0.09; Ni(s) -0.84 -1.23 -0.09; Al(l) -1.74 -2.39 1.78; Al(l) 1.72 2.41 1.78; Al(l) 3.14 -2.52 1.73"}, "run_times": ["a search for a fragment's layers with the learned potential PET-MAD (119 atoms): 1,716 s on 16 vCPUs (AMD EPYC).", "anneals by molecular dynamics, and relaxations with a learned potential, and not DFT (89 atoms): 105 s on one shared H100.", "relaxations with a learned potential, and not DFT, 2 runs (89 to 90 atoms): 1 s each on one shared H100.", "rev-vdW-DF2 relaxation of a slab in our DFT code, 10 runs (89 to 90 atoms): 100 to 460 s each on 16 vCPUs (AMD EPYC, Intel Xeon).", "rev-vdW-DF2 single point on a slab in our DFT code, with a search for lower electronic states, 3 runs (89 to 90 atoms): 42 to 335 s each on 16 vCPUs (AMD EPYC, Intel Xeon).", "a search for a fragment's poses with the learned potential PET-MAD (65 atoms): 40 s on 16 vCPUs (AMD EPYC).", "a search for a fragment's poses among spectators with the learned potential PET-MAD (90 atoms): 191 s on 16 vCPUs (AMD EPYC).", "r²SCAN+rVV10 single point on a slab in our DFT code, with a search for lower electronic states, 2 runs (89 to 90 atoms): 118 to 225 s each on 16 vCPUs (AMD EPYC, Intel Xeon).", "optB88-vdW single point on a slab in our DFT code, with a search for lower electronic states, 2 runs (89 to 90 atoms): 50 to 78 s each on 16 vCPUs (AMD EPYC, Intel Xeon).", "RPBE single point on a slab in our DFT code, with a search for lower electronic states, 2 runs (89 to 90 atoms): 21 to 27 s each on 16 vCPUs (AMD EPYC).", "rev-vdW-DF2 force constants of an adsorbate by finite differences in our DFT code (90 atoms): 114 s on 16 vCPUs (Intel Xeon)."]}